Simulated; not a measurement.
{"formula": "FePd2Se2", "space_group": "Ibam", "property": "dilute substitutional solute", "of": {"solute": "Cu"}, "method": {"name": "r²SCAN supercell, relaxed in a fixed cell and corrected for its strain", "program": "dft", "known_error": "In pure non-magnetic metals, plain r²SCAN missed 22 measured heats of solution by 0.13 eV on average and up to 0.5, 32 changes of volume by 0.6 Å³ and up to 3.8, with transition metals' the worst, and 18 bindings with a vacancy by 0.07 eV and up to 0.2, and all three heats at saturation were 0.3 to 0.7 eV too high; no compound was checked; no magnet was checked in this functional."}, "notes": ["One atom of Cu took the place of one of Fe or Pd or Se in an antiferromagnetic supercell of 60 atoms that repeats every 10.0 Å, and the atoms were relaxed in the fixed cell. Each of five unlike sites was calculated.", "The remaining notes are on the crystal's structure and ground state.", "r²SCAN can give a metal moments that are too large, or that the real one lacks, and can choose the wrong order."], "caution": "The crystal's structure or ground state is in some doubt; see the notes after the results.", "structure": {"cell": {"a": 6.147, "b": 10.888, "c": 4.985}, "sites": [["Fe", "4a", 0, 0, 0.25], ["Pd", "8j", 0.1249, 0.3907, 0], ["Se", "8j", 0.2185, 0.1453, 0]], "relaxed_in": "r²SCAN", "starting_structure": "a calculated one from the Materials Project"}, "values": {"replaces": "Fe", "heat_of_solution_from_its_element_eV": 0.22, "chemical_potential_of_the_replaced_atom_for_that_heat_from_its_element_eV": -0.19, "heat_of_solution_at_saturation_eV": 0.43, "change_of_volume_Å3_per_solute_atom": -0.3}, "ground_state": {"method": "r²SCAN", "program": "dft", "energy_above_hull_meV_per_atom": 90, "magnetic_order": "antiferromagnetic"}, "notes_on_the_results": {"notes": ["Its heat of solution on Fe is 0.22 eV, counted from fcc Cu (space group Fm-3m). By these energies the host lies above a mixture of other phases, and so can't grow in equilibrium. The conditions that those would set stand in for its growth, with a chemical potential, counted from the element at 0 K, of −0.19 eV for Fe. The heat would be 0.24 eV on Pd, 0.28 eV on Pd, 0.83 eV on Se and 0.94 eV on Se. At saturation the heat on Fe is 0.43 eV, with chemical potentials, counted from the elements at 0 K, of −0.21 eV for Cu and −0.19 eV for Fe, in equilibrium with solid FeSe from the Materials Project, solid Pd₁₇Se₁₅ from the Materials Project, solid Fe₂Pd₇ (structure by analogy) and solid Fe₂Pd₆Cu from Alexandria. That heat depends on how stable solid Fe₂Pd₇ and solid Fe₂Pd₆Cu really are, for which only a predicted structure was used. The higher the heat at saturation, the less dissolves. The host lies 90 meV per atom above its competing phases of other formulas, and is taken as level with them for the chemical potentials, which is a convention: setting them by the host and some of those phases could move a heat by many times that much.", "With the Cu on Fe, relaxing moves the nearest atoms: 2 Fe by 0.01 Å outwards on average; 4 Se by up to 0.11 Å outwards. The Cu ends 0.08 Å off the site, and as nearest neighbours has 4 Se at 2.47 Å, 2 Fe at 2.50 Å and 4 Pd at 2.84 to 2.88 Å. By the cell's stress and the host's bulk modulus, each atom of Cu would shrink the crystal by 0.3 Å³, or 2% of a mean atom's volume. The Cu itself has next to no moment. The cell has a net moment of 2.04 μB.", "On Pd the Cu would change the volume by −0.8 Å³, and has 5 Se at 2.48 to 2.96 Å, 3 Pd at 2.72 to 2.96 Å and 2 Fe at 2.83 Å. On Pd it would change the volume by −0.8 Å³, and has 5 Se at 2.49 to 2.96 Å, 3 Pd at 2.72 to 2.91 Å and 2 Fe at 2.96 Å. On Se it would change the volume by −2.9 Å³, and has 2 Fe at 2.50 Å and 5 Pd at 2.58 to 2.68 Å. On Se it would change the volume by −3.1 Å³, and has 2 Fe at 2.54 Å and 5 Pd at 2.60 to 2.66 Å.", "No site between the atoms was calculated. Each cell was relaxed again after the Cu had been pushed 0.3 Å off its place, so that no symmetry could hold it. That gained no more than 0.02 eV. A lower form may still have been missed. Zero-point motion and the entropy of vibrations are left out.", "The remaining notes are on the crystal's structure and ground state.", "In its magnetic order, a distortion strains the crystal by up to 0.5% and shifts atoms by up to 0.06 Å, which is averaged out in the structure that is given."]}, "run_times": {"this_property": ["Choice of a supercell: 2 s on 16 vCPUs (Intel Xeon).", "r²SCAN single point, 18 runs (spin-polarised): from 83 s (60 atoms, 18 k-points) to 22 min (60 atoms, 150 k-points) on 16 vCPUs, summing to 1.9 h.", "r²SCAN relaxation in a fixed cell, 15 runs (60 atoms, 18 k-points, spin-polarised): from 2.0 min to 6.1 min (both of those: 5 steps) on 16 vCPUs, summing to 48 min.", "Together these used 44 vCPU-hours.", "Its runs, timed or not, include those on the perfect crystal, but not any shared ones behind its elements' energies and its competing phases."]}}